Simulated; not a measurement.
{"formula": "RhIn5", "space_group": "Pmma", "property": "relaxed structure and formation energy", "method": {"name": "r²SCAN", "program": "dft", "known_error": "On alloys and other crystals with few anions or none in our tests, it missed measured formation enthalpies by 0.05 eV per atom and volumes by 1.5% on average. Its competing phases and elements may have used any of our builds. Put on one zero, their energies agreed within 0.13 meV per atom in nine of ten, but about one magnetic run in fifty ended in another state."}, "notes": ["A learned potential took the relaxation's first steps, and DFT finished it. No distortion of lower symmetry was looked for, except any that an order of spins or orbitals brings, so the crystal may be unstable against one.", "The hull is built from a list of measured and predicted phases of these elements, in the same method. Most of those were relaxed by a learned potential and then loosely by DFT, which in a few left the potential's cell as it was.", "In our tests the cohesive energies of 22 transition metals missed by 0.4 eV per atom on average, and a compound carries its elements' errors in proportion.", "The states at the Fermi level are averaged over about 0.1 eV.", "A label such as In1 counts that element's sites, in the structure's order.", "The formation energy is relative to fcc Rh and tetragonal In."], "structure": {"cell": {"a": 8.877, "b": 4.16, "c": 7.367}, "sites": [["Rh", "2e", 0.25, 0, 0.1989], ["In", "2a", 0, 0, 0], ["In", "2e", 0.25, 0, 0.5699], ["In", "2f", 0.25, 0.5, 0.9117], ["In", "4j", 0.0594, 0.5, 0.3128]], "relaxed_in": "r²SCAN", "before_relaxation": {"source": "a calculated one from the Alexandria database", "space_group": "Pmma", "cell": {"a": 9.036, "b": 4.145, "c": 7.458}, "sites": [["Rh", "2e", 0.25, 0, 0.1982], ["In", "2a", 0, 0, 0], ["In", "2e", 0.25, 0, 0.5732], ["In", "2f", 0.25, 0.5, 0.9127], ["In", "4j", 0.0592, 0.5, 0.3151]]}}, "values": {"formation_energy_eV_per_atom": -0.247, "energy_above_hull_meV_per_atom": 21, "cohesive_energy_eV_per_atom": 3.15, "band_gap_eV": 0.0, "states_at_fermi_level_per_eV_per_atom": 0.34, "unenhanced_sommerfeld_coefficient_mJ_per_K2_per_mol_of_atoms": 0.8, "density_g_per_cm3": 8.27, "volume_Å3_per_atom": 22.67, "magnetic_order": "none", "dimensions_of_bonding": 3, "is_polar": false, "nearest_neighbours_Å": {"Rh–In": 2.66}, "neighbours": {"Rh": "9 In at 2.66 to 2.97 Å [tricapped trigonal prism]", "In1": "2 Rh at 2.66 Å (180° apart) and 8 In (4 at 3.11 and 4 at 3.15 Å)", "In2": "1 Rh at 2.73 Å and 10 In (2 at 3.27, 4 at 3.28 and 4 at 3.55 Å)", "In3": "2 Rh at 2.97 Å and 10 In at 3.11 to 3.40 Å [distorted cuboctahedron]", "In4": "2 Rh at 2.81 Å and 10 In at 2.95 to 3.55 Å"}, "lowest_mixture_of_other_formulas": [{"formula": "RhIn3", "space_group": "P4_2/mnm", "share_of_atoms": 0.667, "formation_energy_eV_per_atom": -0.392, "structure_is_from": "the Materials Project"}, {"formula": "In", "space_group": "Cmce", "share_of_atoms": 0.333, "formation_energy_eV_per_atom": -0.019, "lies_below_the_elements_reference": true, "structure_is_by_analogy": true}], "energy_above_that_mixture_meV_per_atom": 21}, "notes_on_the_results": {"notes": ["Another structure of this formula, one built by analogy with a form of RhGa₅, in space group I4/mcm, lies 8 meV per atom below the crystal. That structure has a formation energy of −0.255 eV per atom and 22.6 Å³ per atom, and is listed with 12 atoms in its primitive cell. On its own mesh of k-points, that structure's gap is zero in r²SCAN.", "The relaxed crystal is itself among the listed phases, one from Alexandria.", "No lower state came from starting with parallel or opposed spins."]}, "run_times": {"relaxation_and_ground_state": ["The learned potential PET-MAD, first guess at the structure, which DFT may not use (12 atoms): 12 s on 4 vCPUs (AMD EPYC).", "r²SCAN single point, 6 runs (12 atoms): from 12 s (112 k-points, light settings) to 31 s (112 k-points, spin-polarised, light settings) on 4 vCPUs (AMD EPYC), summing to 1.9 min.", "r²SCAN single point, 5 runs: from 8 s (12 atoms, 320 k-points) to 16 s (24 atoms, 56 k-points, spin-polarised, light settings) on 16 vCPUs (AMD EPYC), summing to 61 s.", "r²SCAN relaxation, 2 runs (12 atoms, 5 steps): 10 s (144 k-points) and 14 s (320 k-points) on 16 vCPUs (AMD EPYC).", "r²SCAN single point with band energies (12 atoms, 168 k-points, bands at 177 k-points): 15 s on 16 vCPUs (AMD EPYC).", "Together these used 35 vCPU-minutes."]}}